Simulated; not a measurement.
{"formula": "ScPSe3S", "space_group": "P-1", "property": "point defect", "of": {"defect": "Cr on Sc's site"}, "method": {"name": "HSE06 supercell at one k-point, with the atoms held where r²SCAN+rVV10 left them after a search in PBEsol, and corrected for its size", "program": "VASP 6.6.1, with our DFT code for the band gap and the permittivities, and pydefect 0.10.1 for the correction", "known_error": "Twelve levels of V to Ni in five semiconductors, none an oxide or halide, lay 0.2 eV too near the valence band on average and up to 0.75."}, "notes": ["Charges from +3 to −1 were calculated, in a supercell of 48 atoms whose images lie 10.5 Å apart. There, at one mean-value k-point, away from Γ, VASP relaxed 29 defect structures with PBEsol, and then, with r²SCAN+rVV10, the best at each charge that the defect held. A relaxation stops, often at its first step in the second functional, once it is predicted to gain under 4 meV more in the first or 8 meV in the second, and that gain is counted. One that runs out of steps may have up to 50 meV left. The size correction (after Kumagai and Oba) uses a static permittivity of 5.7 to 13.4 by axis.", "VASP then ran HSE06 on five of the defect's structures and on the perfect cell, with the atoms held. Those are the states that were stable in r²SCAN or might become so, with any other spin that lay lowest in PBEsol but that neither of the two could hold, and the hybrid hasn't tested any other charge. The valence-band top is the perfect cell's highest level, moved by r²SCAN's step from its k-point to the true top, and the gap of 2.0 eV is HSE06's by our DFT code.", "Where Cr has a partly filled d or f shell, its levels are less sure, since its structures and spins come from semilocal functionals, and a hybrid too can misplace such a shell.", "Only the nearest neighbours are listed, so longer bonds may be left out.", "The remaining notes are on the crystal's structure and ground state.", "The gap in r²SCAN+rVV10 is typically 20 to 30% too narrow, by our tests."], "caution": "Some of these results are doubtful; see the notes after them.", "structure": {"cell": {"a": 6.499, "b": 6.728, "c": 6.955, "alpha": 84.63, "beta": 89.45, "gamma": 78.54}, "sites": [["Sc", "2i", 0.2114, 0.1869, 0.0653], ["P", "2i", 0.3133, 0.7764, 0.8094], ["Se", "2i", 0.0642, 0.0531, 0.7401], ["Se", "2i", 0.119, 0.5439, 0.787], ["Se", "2i", 0.4127, 0.2636, 0.374], ["S", "2i", 0.4138, 0.7886, 0.0874]], "relaxed_in": "r²SCAN+rVV10", "starting_structure": "a calculated one from the Open Quantum Materials Database"}, "values": {"host_band_gap_eV": 2.0, "stable_charges": [1, 0], "transition_levels": [{"charges": "+1/0", "above_valence_band_eV": 0.09, "below_conduction_band_eV": 1.91}]}, "ground_state": {"method": "r²SCAN+rVV10", "program": "our DFT code", "energy_above_hull_meV_per_atom": 5, "magnetic_order": "none"}, "notes_on_the_results": {"notes": ["As the Fermi level rises through the gap, the defect's charge goes from +1 to 0. (+1/0) lies 0.09 eV above the valence-band top and 1.91 eV below the conduction-band bottom. No negative state was found to be stable in the gap.", "Counting from the valence-band top, the study from r²SCAN+rVV10's energies, in the same gap, has (+1/0) at 0.28 eV.", "At a charge of +1, with two unpaired electrons and 75% of the atoms' spin on one Cr, it has 2 S at 2.50 to 2.53 Å and 5 Se at 2.54 to 2.70 Å, where Sc had 5 Se at 2.67 to 2.91 Å and 2 S at 2.68 to 2.73 Å. At a charge of 0, with three unpaired electrons and 89% of the atoms' spin on one Cr, it has 2 S at 2.45 to 2.54 Å and 4 Se at 2.56 to 2.64 Å, where Sc had 5 Se at 2.67 to 2.91 Å and 2 S at 2.68 to 2.73 Å (of which 1 Se is now 3.80 Å away), and lies 0.5 Å off the site.", "In HSE06 some of the charge is in a band at a charge of +3 and −1, so those are left out.", "In r²SCAN another spin lay about as low at a charge of +1. The hybrid may not have been run with that spin, so such a charge may be more stable than it seems here.", "The level (+1/0) lies so near the valence-band top that the charge +1 may not be stable. In the study in r²SCAN, the last hole at a charge of +1 is bound hardly more deeply, if at all, than one that traps itself in the perfect crystal, which gains 0.16 eV with its self-interaction avoided. So it may belong or pass to the host, and that charge may not be stable."]}, "run_times": {"this_property": ["Our DFT code, r²SCAN single point (12 atoms, 36 k-points): 13 s on 4 vCPUs (AMD EPYC).", "Our DFT code, r²SCAN single point (12 atoms, 144 k-points): 13 s on 16 vCPUs (AMD EPYC).", "Our DFT code, r²SCAN single point with band energies (12 atoms, 36 k-points, bands at 101 k-points): 11 s on 16 vCPUs (AMD EPYC).", "Our DFT code, r²SCAN single point with band energies (12 atoms, 36 k-points, bands at 22 k-points): 18 s on 4 vCPUs (AMD EPYC).", "Our DFT code, HSE06 single point with band energies (12 atoms, 60 k-points, bands at 2 k-points): 2.8 min on 32 vCPUs (Intel Xeon).", "Our DFT code, r²SCAN single point with band energies (12 atoms, 72 k-points, bands at 4 k-points): 15 s on 4 vCPUs (AMD EPYC).", "Our DFT code, r²SCAN DFPT Γ-point phonons, permittivity and Born charges with their ground state (12 atoms, 60 k-points, further k-points of its own for the field's response): 69 s on 16 vCPUs (AMD EPYC).", "pydefect, finite-size charge corrections, 36 runs: 2 to 3 s each on 4 vCPUs (AMD EPYC), summing to 81 s.", "Its runs, timed or not, include those on the perfect crystal, and the semilocal search for the defect's structures."]}}